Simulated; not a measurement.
{"formula": "Sr2Sn(OH)8", "space_group": "P2_1/c", "property": "band gap", "method": {"name": "HSE06, without phonons or spin–orbit coupling, but for the values that name the coupling", "program": "dft"}, "notes": ["The change that spin–orbit coupling makes to the gap is from HSE06 made self-consistent with it."], "caution": "The crystal's structure or ground state is in some doubt; see the notes after the results.", "structure": {"cell": {"a": 5.998, "b": 11.065, "c": 6.102, "beta": 112.88}, "sites": [["Sr", "4e", 0.2738, 0.1294, 0.6044], ["Sn", "2a", 0, 0, 0], ["O", "4e", 0.0159, 0.1723, 0.8702], ["O", "4e", 0.1175, 0.5605, 0.2442], ["O", "4e", 0.3524, 0.0268, 0.2402], ["O", "4e", 0.4435, 0.7267, 0.4706], ["H", "4e", 0.144, 0.6997, 0.7365], ["H", "4e", 0.2397, 0.6241, 0.3257], ["H", "4e", 0.3624, 0.7416, 0.0673], ["H", "4e", 0.4231, 0.0858, 0.1686]], "relaxed_in": "r²SCAN", "starting_structure": "a measured one from the Crystallography Open Database"}, "values": {"band_gap_eV": 5.77, "gap_type": "direct", "valence_top_at": "Γ", "conduction_bottom_at": "Γ", "least_direct_gap_eV": 5.77, "band_gap_with_spin_orbit_eV": 5.77, "least_direct_gap_with_spin_orbit_eV": 5.77}, "ground_state": {"method": "r²SCAN", "program": "dft", "energy_above_hull_meV_per_atom": 0, "band_gap_eV": 4.64, "band_gap_with_spin_orbit_eV": 4.64, "magnetic_order": "none"}, "notes_on_the_results": {"notes": ["The remaining notes are on the crystal's structure and ground state.", "Learned potentials relaxed some other structures of this formula and put them higher, and DFT didn't calculate them, so one may still be lower."], "on_the_method": {"known_error": "In our tests on crystals other than halides to which it gave 4 to 6 eV, HSE06 missed 14 measured band gaps by 0.4 eV on average, nearly always too narrow, and 28 edges of absorption by as much, either way."}}, "run_times": {"this_property": ["HSE06 single point with band energies, 2 runs (38 atoms): 18 s (12 k-points, bands at 1 k-point) and 31 s (18 k-points, bands at 8 k-points) on 16 vCPUs (AMD EPYC).", "HSE06+SOC single point with band energies (38 atoms, 12 k-points, bands at 1 k-point): 77 s on 32 vCPUs (AMD EPYC).", "Together these used 54 vCPU-minutes."]}}